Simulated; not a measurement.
{"formula": "CuAl2(P2O7)2", "space_group": "P2_1/c", "property": "magnetic ground state among collinear orders", "method": {"name": "r²SCAN+U (U = 3 eV on Cu)", "program": "dft", "known_error": "It can choose the wrong order, or give one to a crystal that really has none, and on three antiferromagnets of divalent Cu in our tests, r²SCAN with a U made the strongest coupling 1.3 to 1.9 times the measured one. Its competing phases and elements may have used any of our builds. Put on one zero, their energies agreed within 0.13 meV per atom in nine of ten, but about one magnetic run in fifty ended in another state."}, "notes": ["The moments are spins alone, and a site's is that within a sphere whose radius is about 0.4 of its atom's shortest bond.", "A label such as O2 counts that element's sites, in the structure's order.", "In our tests on ten oxides and oxychlorides of divalent Cu, the gap in r²SCAN with a U missed measured ones by 0.4 eV on average, and was from 1.0 too narrow to 0.4 too wide."], "caution": "Some of these results are doubtful; see the notes after them.", "structure": {"cell": {"a": 6.464, "b": 5.048, "c": 16.336, "beta": 110.77}, "sites": [["Cu", "2a", 0, 0, 0], ["Al", "4e", 0.2105, 0.2458, 0.8824], ["P", "4e", 0.1145, 0.2477, 0.671], ["P", "4e", 0.4585, 0.2255, 0.5943], ["O", "4e", 0.0213, 0.5255, 0.8828], ["O", "4e", 0.0361, 0.5154, 0.622], ["O", "4e", 0.1288, 0.2319, 0.2635], ["O", "4e", 0.2585, 0.2094, 0.0097], ["O", "4e", 0.3615, 0.2228, 0.6719], ["O", "4e", 0.3691, 0.5634, 0.385], ["O", "4e", 0.4601, 0.0506, 0.4099]], "relaxed_in": "r²SCAN+U (U = 3 eV on Cu)", "starting_structure": "a guess, made by putting other elements into another crystal's structure, and relaxing or resizing it with learned potentials"}, "values": {"magnetic_order": "antiferromagnetic", "kind_of_order_is_decided_in_this_method": false, "net_moment_μB_per_formula_unit": 0.0, "site_moments_μB": {"Cu": [0.72, -0.72], "O2": [0.06, -0.06], "O4": [0.05, -0.05]}, "list_of_orders": [{"order": "spins opposed in none of the Cu–Cu pairs at 5.05 Å, all at 6.46 Å and all at 8.55 Å", "energy_meV_per_magnetic_atom": -0.1}, {"order": "the ground state's order (spins opposed in none of the Cu–Cu pairs at 5.05 Å, none at 6.46 Å and all at 8.55 Å)", "energy_meV_per_magnetic_atom": -0.1}, {"order": "spins opposed in all of the Cu–Cu pairs at 5.05 Å, none at 6.46 Å and half at 8.55 Å", "energy_meV_per_magnetic_atom": -0.1}, {"order": "spins opposed in none of the Cu–Cu pairs at 5.05 Å, all at 6.46 Å and half at 8.55 Å", "energy_meV_per_magnetic_atom": -0.1}, {"order": "parallel spins", "energy_meV_per_magnetic_atom": 0}]}, "ground_state": {"method": "r²SCAN+U", "program": "dft", "energy_above_hull_meV_per_atom": 0}, "notes_on_the_results": {"notes": ["By their coarse meshes of k-points, the list's energies can be several meV off.", "The lowest orders that were compared lie within 1 meV per magnetic atom of each other, so in this method the crystal would order only below about 10 K, if at all, unless other pairs of spins couple more strongly.", "The magnetic order is undecided, since the lowest states are too close to rank with confidence. One of them has a net moment of 1.0 μB per formula unit, and the values are for another. Spins are parallel out to 8.20 Å, and opposed in all of the Cu–Cu pairs at 8.55 Å and in all at 8.80 Å. The spins form alternating (001) layers, 7.6 Å apart.", "This is the lowest state found from nine collinear starts. The list's distances and energies, per Cu, are from rougher runs with fewer k-points, on the structure relaxed from parallel spins. With the full k-points, and relaxed only where that promised a gain, this state lies 0.1 meV per Cu below parallel spins. Relaxing this order promised next to no gain, so its structure is the one to which the parallel start relaxed. The gap depends on the order: in r²SCAN+U and on the same k-points, another state, with a net moment of 1.0 μB per formula unit, has a gap that is 0.11 eV narrower. The list leaves out further states, from −0.1 up.", "The electrons with a U may settle in several states, and this is the lowest that a search found in this cell."]}}